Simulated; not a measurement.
{"formula": "CsAlF4", "space_group": "P-62m", "property": "vacancy", "of": {"defect": "Cs vacancy", "charge": 0}, "method": {"name": "r²SCAN supercell, relaxed in a fixed cell", "program": "dft", "known_error": "In 25 pure metals the vacancy's energy was 0.3 eV from the measured one on average and up to 1.1 eV off, and five vacancies other than O's in compounds with a gap were 0.2 to 1.1 eV too low; no alloy or metallic compound was checked, and of magnetic compounds only two oxides, whose O vacancies were 0.3 and 0.9 eV too high."}, "notes": ["It is in a supercell of 72 atoms that repeats every 10.2 Å.", "In the compound the chemical potential of Cs is at most its element's, and wherever it is lower, the vacancy costs less by as much.", "Only the neutral defect was calculated, though in a crystal with a gap a charged one may cost less.", "The remaining notes are on the crystal's structure and ground state.", "The gap of a halide in r²SCAN is typically 25 to 35% too narrow, by our tests."], "caution": "Some of these results are doubtful; see the notes after them.", "values": {"formation_energy_with_its_atom_put_in_its_element_eV": 7.48, "the_same_with_no_atom_moved_eV": 7.73, "element_as": "bcc Cs (space group Im-3m)", "change_of_net_moment_muB": 1.0}, "structure": {"cell": {"a": 9.467, "c": 3.717}, "sites": [["Cs", "3f", 0.4305, 0, 0], ["Al", "3g", 0.7828, 0, 0.5], ["F", "3f", 0.7908, 0, 0], ["F", "3g", 0.1546, 0, 0.5], ["F", "6k", 0.1572, 0.7357, 0.5]], "relaxed_in": "r²SCAN", "starting_structure": "a measured one from the Crystallography Open Database"}, "ground_state": {"method": "r²SCAN", "program": "dft", "energy_above_hull_meV_per_atom": 0, "magnetic_order": "none"}, "notes_on_the_results": {"notes": ["Relaxing moves the nearest atoms: 13 F by up to 0.10 Å outwards; 2 Cs by 0.26 Å inwards.", "The crystal's gap in r²SCAN is 8.07 eV, and the vacancy leaves 1.0 holes in the valence band or near it.", "Many real oxides, nitrides and halides trap a hole on one or two anions beside a cation's vacancy, and a functional without exact exchange tends to spread it. So such a vacancy's empty levels may lie much deeper in the gap, and nothing here shows that it is a shallow acceptor.", "A learned potential (PET-OMat) gave DFT its first guess, and found no other low minimum by pushing the atoms around this vacancy."]}, "run_times": {"this_property": ["The learned potential PET-OMat, relaxations of a supercell with a vacancy (71 atoms, 1 defect position): 1.9 min on 16 vCPUs (AMD EPYC).", "r²SCAN relaxation in a fixed cell, 3 runs (9 k-points): from 30 s (72 atoms, 6 steps) to 90 s (71 atoms, spin-polarised, 5 steps) on 16 vCPUs (Intel Xeon), summing to 2.5 min.", "r²SCAN single point, 4 runs (71 atoms, spin-polarised): from 39 s (18 k-points) to 63 s (9 k-points) on 16 vCPUs, summing to 3.5 min.", "r²SCAN single point, 2 runs (18 atoms): 19 s (36 k-points) and 30 s (72 k-points) on 4 vCPUs (Intel Xeon).", "Together these used 2.2 vCPU-hours.", "Its runs, timed or not, include those on the perfect crystal, but not any shared ones behind its element's energy."]}}